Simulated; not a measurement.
{"formula": "Ba2PdTiO6", "space_group": "Fm-3m", "property": "Seebeck coefficient against doping and temperature", "of": {"carriers": "electrons"}, "method": {"name": "Boltzmann equation at a constant relaxation time, on r²SCAN's bands with spin–orbit coupling", "program": "The DFT code and BoltzTraP2 26.3.1", "known_error": "In our tests on 18 doped crystals with gaps under 1 eV in r²SCAN, it missed 76 measured coefficients by 24 μV/K in the median, and nine in ten by under 100."}, "notes": ["BoltzTraP2 interpolated the bands from 179 k-points that symmetry leaves distinct, and misses further points near the edges by about 1 meV.", "Each mass is that of one parabolic band with as many electrons and the same conductivity or Seebeck coefficient. Those are of the electrons alone, and count the undoped crystal's own among them.", "While one sign of carrier conducts, the coefficient depends on how the relaxation time changes with energy, and not on its length. The second set of values has scattering in proportion to the density of states, which in doped crystals missed measurements by more, nearly always falling short, and sometimes had the wrong sign.", "The highest power factor is sought among the dopings of 10¹⁷ to 10²¹ per cm³ that give the coefficient the carriers' own sign, and leave the Fermi level within 0.5 eV of the gap.", "Doping only moves the Fermi level in the static crystal's bands, which is crude at 10²¹ per cm³. Phonon drag and polarons are left out, and whether the crystal can be so doped or so heated isn't calculated."], "caution": "Some of these results are doubtful; see the notes after them.", "values": {"net_doping_per_cm3": [1e+18, 1e+19, 1e+20, 1e+21], "seebeck_coefficient_microvolt_per_K": {"300 K": [-617, -419, -221, -48], "600 K": [-661, -478, -280, -91], "900 K": [-439, -460, -315, -125]}, "seebeck_coefficient_with_scattering_by_density_of_states_microvolt_per_K": {"300 K": [-606, -407, -212, -38], "600 K": [-656, -465, -266, -73], "900 K": [-511, -468, -296, -99]}, "conductivity_over_relaxation_time_1e18_per_ohm_m_s": {"300 K": [0.075, 0.75, 7.4, 63], "600 K": [0.073, 0.68, 6.7, 59], "900 K": [0.46, 0.82, 6.2, 55]}, "undoped_seebeck_coefficient_microvolt_per_K": {"600 K": -630, "900 K": -428}, "undoped_seebeck_coefficient_with_scattering_by_density_of_states_microvolt_per_K": {"600 K": -752, "900 K": -515}, "undoped_conductivity_over_relaxation_time_1e18_per_ohm_m_s": {"600 K": 0.019, "900 K": 0.43}, "undoped_carriers_of_each_sign_per_cm3": {"600 K": 2.5e+17, "900 K": 6.2e+18}, "fermi_level_above_the_conduction_band_bottom_eV": {"300 K": [-0.13, -0.07, 0.0, 0.14], "600 K": [-0.3, -0.18, -0.06, 0.13], "900 K": [-0.34, -0.29, -0.13, 0.11]}, "conductivity_mass_in_electron_masses": {"300 K": [0.38, 0.38, 0.38, 0.45], "600 K": [0.41, 0.41, 0.42, 0.48], "900 K": [0.45, 0.45, 0.46, 0.52]}, "seebeck_mass_in_electron_masses": {"300 K": [2.6, 2.6, 2.5, 1.6], "600 K": [2.1, 2.1, 2.0, 1.6], "900 K": [1.8, 1.8, 1.8, 1.6]}, "highest_power_factor_over_relaxation_time_1e10_W_per_m_K2_s": {"300 K": 39, "600 K": 68, "900 K": 94}, "doping_at_that_power_factor_per_cm3": {"300 K": 2e+20, "600 K": 3e+20, "900 K": 5e+20}, "seebeck_coefficient_at_that_power_factor_microvolt_per_K": {"300 K": -172, "600 K": -175, "900 K": -176}, "gap_of_these_bands_eV": 0.83}, "structure": {"cell": {"a": 8.004}, "sites": [["Ba", "8c", 0.25, 0.25, 0.25], ["Pd", "4a", 0, 0, 0], ["Ti", "4b", 0.5, 0.5, 0.5], ["O", "24e", 0.2534, 0, 0]], "relaxed_in": "r²SCAN", "starting_structure": "a calculated one from the Alexandria database"}, "ground_state": {"method": "r²SCAN", "program": "dft", "energy_above_hull_meV_per_atom": 41, "magnetic_order": "none"}, "notes_on_the_results": {"notes": ["The undoped crystal's own electrons and holes change the coefficient by 10 μV/K or more up to 10¹⁸ per cm³ at 600 K and up to 10¹⁹ at 900 K, and the second set's often at heavier doping and lower temperature too. Those values hang on the gap, and on giving electrons and holes the same relaxation time. r²SCAN usually makes a gap too narrow. HSE06 gives these bands a gap of 2.05 eV.", "The bands have a gap of 0.83 eV, against a gap of 0.87 eV without spin–orbit coupling.", "Within 0.3 eV of their bottom, the conduction bands have minima at Γ (one valley, shared by 2 bands).", "The undoped values hang on the gap, and the coefficient above all on the assumption that electrons and holes have the same relaxation time. At 300 K the gap is too wide for the sums to give them.", "The remaining notes are on the crystal's structure and ground state.", "In our tests on compounds of Rh, Ir, Pd, Pt or Au with oxygen or a halogen, so narrow a gap in r²SCAN was typically 45 to 65% narrower than HSE06's, which may itself be too wide."]}, "run_times": {"this_property": ["r²SCAN+SOC single point with band energies, 3 runs (10 atoms, 5×5×5 k-mesh): from 7 s (bands at 20 k-points) to 21 s (bands at 101 k-points) on 16 vCPUs (Intel Xeon), summing to 42 s.", "r²SCAN+SOC single point with band energies (10 atoms, 5×5×5 k-mesh, bands at 16 k-points): 27 s on 4 vCPUs (Intel Xeon).", "BoltzTraP2, band interpolation and Boltzmann transport (10 atoms, 10 bands, 179 irreducible k-points): 13 s on 4 vCPUs (AMD EPYC).", "BoltzTraP2, band interpolation and search for valleys (10 atoms, 10 bands, 179 irreducible k-points): 13 s on 4 vCPUs (AMD EPYC).", "Together these used 15 vCPU-minutes."]}}